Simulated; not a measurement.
{"formula": "La2Pt4CuGe3", "space_group": "P-4m2", "property": "plasma frequency and Fermi velocity", "method": {"name": "r²SCAN", "program": "The DFT code and BoltzTraP2 26.3.1", "known_error": "In our tests on 28 metals, its plasma frequencies missed the measured ones by 13% in the median and were mostly too high, most of all in the magnets Fe and FeSn, at 1.7 and 2.6 times the measured."}, "notes": ["BoltzTraP2 interpolated the bands from 660 irreducible k-points. The sums over the Fermi surface are at 300 K, without spin–orbit coupling. The plasma frequency is Drude's, unscreened. All electrons are taken to have one mean free path λ, which isn't calculated. Correlations that make electrons heavier are left out."], "values": {"plasma_frequency_eV": 4.14, "rms_fermi_velocity_1e5_m_per_s": 5.62, "resistivity_times_mean_free_path_1e-16_ohm_m2": 16.8, "lowest_plasma_frequency_eV": 2.63, "highest_plasma_frequency_eV": 4.71, "resistivity_times_mean_free_path_along_best_axis_1e-16_ohm_m2": 12.7, "resistivity_times_mean_free_path_along_worst_axis_1e-16_ohm_m2": 45.6}, "structure": {"cell": {"a": 4.368, "c": 10.052}, "sites": [["La", "2g", 0, 0.5, 0.2594], ["Pt", "1a", 0, 0, 0], ["Pt", "1b", 0.5, 0.5, 0], ["Pt", "2g", 0, 0.5, 0.6261], ["Cu", "1c", 0.5, 0.5, 0.5], ["Ge", "1d", 0, 0, 0.5], ["Ge", "2g", 0, 0.5, 0.8704]], "relaxed_in": "r²SCAN", "starting_structure": "a calculated one from the Alexandria database"}, "ground_state": {"method": "r²SCAN", "program": "dft", "energy_above_hull_meV_per_atom": 8, "magnetic_order": "none"}, "notes_on_the_results": {"notes": ["The plasma frequency is 4.71 eV in the ab plane and 2.63 along c, with a root mean square of 4.14. On their own k-mesh, these sums have 0.40 states per eV and atom at the Fermi level.", "The resistivity times λ is 12.7 × 10⁻¹⁶ Ω m² in the ab plane and 45.6 along c, with a harmonic mean of 16.8."]}, "run_times": {"this_property": ["r²SCAN single point with band energies (10 atoms, 256 k-points, bands at 50 k-points): 31 s on 4 vCPUs (AMD EPYC).", "r²SCAN single point with band energies, 6 runs (10 atoms, 256 k-points): from 18 s (bands at 126 k-points) to 44 s (bands at 660 k-points) on 16 vCPUs (AMD EPYC), summing to 3.3 min.", "BoltzTraP2, band interpolation and Boltzmann transport, 4 runs (10 atoms, 7 bands): from 4 s (50 irreducible k-points) to 7 s (660 irreducible k-points) on 4 vCPUs (AMD EPYC), summing to 19 s.", "Together these used 56 vCPU-minutes."]}}